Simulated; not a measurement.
{"formula": "AlP", "space_group": "F-43m", "property": "dielectric response", "method": {"name": "r²SCAN perturbation theory, at 0 K", "program": "dft", "known_error": "In our tests against measurements, in r²SCAN, electronic permittivities of main-group and closed-shell compounds were typically 4% too high (65 crystals), and static ones under 20 were 4% off (85, mostly measured at room temperature)."}, "notes": ["The indices and the reflectance, at normal incidence, hold well below the gap and above the vibrations, and the polarisability is by Clausius and Mossotti's relation.", "The listed frequencies are harmonic, at Γ and transverse, with each degenerate set given once. Stability away from Γ wasn't calculated.", "The static permittivity is for a cell that keeps its shape, so it leaves out any part from a piezoelectric strain.", "The remaining notes are on the crystal's structure and ground state.", "The gap in r²SCAN is typically 20 to 30% too narrow, by our tests."], "structure": {"cell": {"a": 5.479}, "sites": [["Al", "4a", 0, 0, 0], ["P", "4c", 0.25, 0.25, 0.25]], "relaxed_in": "r²SCAN", "starting_structure": "a measured one from the Crystallography Open Database"}, "values": {"static_permittivity": 9.49, "electronic_permittivity": 7.33, "ionic_permittivity": 2.17, "refractive_index": 2.71, "principal_refractive_indices": [2.707, 2.707, 2.707], "birefringence": 0.0, "reflectance_below_the_gap": 0.212, "electronic_polarisability_Å3_per_formula_unit": 6.66, "static_permittivity_tensor": [[9.49, 0, 0], [0, 9.49, 0], [0, 0, 9.49]], "electronic_permittivity_tensor": [[7.33, 0, 0], [0, 7.33, 0], [0, 0, 7.33]], "born_charges_e": [{"site": "Al", "mean": 2.25}, {"site": "P", "mean": -2.25}], "infrared_active_frequencies_cm-1": [439], "permittivity_that_each_adds": [2.17], "other_optical_frequencies_cm-1": [], "highest_polar_longitudinal_frequency_cm-1": 500}, "measured": ["The measured static permittivity is 9.8 (quoted on the web site cleanroom.byu.edu).", "The measured electronic permittivity is 7.54, at 300 K (quoted by Skelton et al., arXiv:2005.00277, 2020).", "A static permittivity can change greatly with temperature where a phonon is soft.", "Measured: electronic permittivity 7.6 (cubic).", "Measured: electronic permittivity 7.54.", "Measured: electronic permittivity 7.5 (zinc-blende).", "Measured: refractive index 3 (zincblende, at 500 nm).", "Measured: refractive index 3.027.", "Measured: refractive index 2.97 (at the band-gap photon energy).", "Measured: static permittivity 9.8 (zincblende).", "Measured: static permittivity 9.8 (zincblende, 298 K).", "Measured: zone-centre LO phonon 62.1 meV (zincblende).", "Measured: zone-centre LO phonon 62 meV (listed as maximum phonon energy).", "Measured: zone-centre LO phonon 61.9 meV.", "Measured: zone-centre TO phonon 54.6 meV (300 K).", "Measured: zone-centre TO phonon 54.62 meV (zincblende, 300 K)."], "ground_state": {"method": "r²SCAN", "program": "dft", "energy_above_hull_meV_per_atom": 0, "magnetic_order": "none"}, "notes_on_the_results": {"notes": ["The ions' part of the static permittivity comes from the vibration at 439 cm⁻¹, whose kinetic energy is 53% Al and 47% P."]}, "run_times": {"this_property": ["r²SCAN DFPT Γ-point phonons, permittivity and Born charges with their ground state (2 atoms, 6×6×6 k-mesh, 6×6×6 k-mesh for the field's response in a reduced basis): 18 s on 4 vCPUs (Intel Xeon)."]}}